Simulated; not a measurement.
{"formula": "KCdGeAs2", "space_group": "P-1", "property": "surface energy and band edges", "of": {"face": "(1 1 0)", "termination": "Cd, with As at 0.43 Å beneath it as cut"}, "method": {"name": "r²SCAN+rVV10 on a slab, with HSE06 for the band edges that are marked so", "program": "dft", "known_error": "In our tests on ten faces, ionisation energies were on average 0.4 eV off in HSE06 and 0.8 in r²SCAN, and up to 1.1 and 1.7 too low (MgO), and seven faces' affinities 0.3 and 0.4 eV off on average, and up to 0.9 and 1.2; the surface energy is untested."}, "notes": ["The slab is bare and stoichiometric. A learned potential (PET-OMat) chose its cut and starting positions, from which r²SCAN+rVV10 relaxed it, with its middle held. A reconstruction may have been missed."], "caution": "The crystal's structure or ground state is in some doubt; see the notes after the results.", "structure": {"cell": {"a": 7.96, "b": 8.376, "c": 8.704, "alpha": 71.16, "beta": 75.23, "gamma": 73.76}, "sites": [["K", "2i", 0.0442, 0.2299, 0.1777], ["K", "2i", 0.0601, 0.1942, 0.6899], ["Cd", "2i", 0.4749, 0.8286, 0.6664], ["Cd", "2i", 0.4934, 0.8987, 0.1855], ["Ge", "2i", 0.3397, 0.5515, 0.5268], ["Ge", "2i", 0.4537, 0.5857, 0.0995], ["As", "2i", 0.2494, 0.4444, 0.3333], ["As", "2i", 0.2577, 0.8704, 0.465], ["As", "2i", 0.2704, 0.4088, 0.8206], ["As", "2i", 0.291, 0.8725, 0.9666]], "relaxed_in": "r²SCAN+rVV10", "starting_structure": "a measured one from the Crystallography Open Database", "slab": {"atoms": 60, "thickness_A": 18.3, "surface_cell": {"a": 8.7, "b": 9.81, "gamma": 93.9}}}, "values": {"surface_energy_J_per_m2": 0.44, "ionisation_energy_eV": 3.9, "electron_affinity_eV": 2.88, "ionisation_energy_hse06_eV": 4.01, "electron_affinity_hse06_eV": 2.68, "gap_at_face_eV": 1.03, "tensile_surface_stress_averaged_over_directions_N_per_m": 0.3, "outer_atoms_move_out_from_slab_middle_A": {"Cd": -0.2}}, "ground_state": {"method": "r²SCAN+rVV10", "program": "dft", "energy_above_hull_meV_per_atom": 0, "magnetic_order": "none"}, "notes_on_the_results": {"notes": ["The cut breaks 9.4 K–As (3.29 to 3.47 Å) and 2.3 Cd–As (2.72 Å) bonds per nm², besides 4.7 Cd–Cd (3.06 to 3.39 Å) and 2.3 Cd–As (3.48 Å) contacts, for the two new faces together.", "The remaining notes are on the crystal's structure and ground state.", "At its size, the gap in r²SCAN+rVV10 is typically 20 to 40% too narrow, by our tests, and can be under half the real one."]}, "run_times": {"this_property": ["The learned potential PET-OMat, first guess at the structure, which DFT may not use (20 atoms): 11 s on 4 vCPUs (AMD EPYC).", "The learned potential PET-OMat, screening and relaxations of candidate slabs, 3 runs (at most 128 atoms): from 87 s (1 face) to 8.5 min (14 faces) on 16 vCPUs (AMD EPYC), summing to 11 min.", "r²SCAN+rVV10 relaxation in a fixed cell, 2 runs (40 atoms, 4 k-points, cell with vacuum, 6 steps): 1.8 to 2.6 min each on 4 vCPUs (Intel Xeon).", "r²SCAN+rVV10 relaxation in a fixed cell (40 atoms, 6 k-points, cell with vacuum, 6 steps): 38 s on 16 vCPUs (AMD EPYC).", "r²SCAN+rVV10 single point, 3 runs: from 15 s (20 atoms, 36 k-points) to 34 s (40 atoms, 9 k-points, cell with vacuum) on 16 vCPUs, summing to 75 s.", "r²SCAN+rVV10 single point, 2 runs (20 atoms, 36 k-points): 42 to 68 s each on 4 vCPUs (Intel Xeon).", "r²SCAN+rVV10 single point (40 atoms, 9 k-points, cell with vacuum): 3 s on one H100 GPU.", "r²SCAN+rVV10 relaxation in a fixed cell, 3 runs (60 atoms, cell with vacuum): from 27 s (4 k-points, 2 steps) to 59 s (6 k-points, 5 steps) on 16 vCPUs, summing to 2.2 min.", "r²SCAN+rVV10 single point, 6 runs (cell with vacuum): from 13 s (40 atoms, 4 k-points) to 54 s (60 atoms, 9 k-points) on 16 vCPUs, summing to 2.9 min.", "r²SCAN+rVV10 single point with band energies, 5 runs: from 5 s (20 atoms, 18 k-points, bands at 1 k-point) to 2.3 min (60 atoms, 9 k-points, bands at 20 k-points, cell with vacuum) on 16 vCPUs, summing to 6.0 min.", "HSE06 single point with band energies (20 atoms, 24 k-points, bands at 4 k-points): 45 s on 32 vCPUs (AMD EPYC).", "HSE06 single point, 3 runs (40 atoms, 4 k-points, cell with vacuum): 73 to 82 s each on 16 vCPUs (AMD EPYC), summing to 3.9 min.", "Together these used 8.4 vCPU-hours and 3 s of an H100.", "These runs were for 3 cuts of its faces together."]}}